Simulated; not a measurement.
{"formula": "YbNi4Tl", "space_group": "F-43m", "property": "orbital make-up of the electronic states", "method": {"name": "r²SCAN, with Löwdin's projections of the states", "program": "our DFT code", "known_error": "In our tests on 61 crystals, our DFT code and VASP agreed within 0.05 eV on a centre and 1 point on a share nine times in ten, but another choice of orbitals often changes a share by 10 to 60% of itself, and typically moves a centre by 0.1 eV, or by 0.3 for an early metal's d and 0.7 for a metal's p."}, "notes": ["Our DFT code projects the states on free atoms' orbitals, made orthogonal by Löwdin's method, and our own script averages over energy, so counts and shares are approximate.", "A shell's centre is the mean energy of the middle 80% of its filled states, over all its element's atoms, and its marks are the means around their 10% and 90% points. Its count includes its share of the bonds, so a formally empty shell has one too.", "Energies are from the Fermi level, and states are counted down to −12 eV, or −17 for Yb 5d, Tl 6s and Tl 6p. A shell may have gaps between its marks, so its centre is a mean and needn't be a level. Weight in a distant band can pull a mark far out, and the centre too.", "Densities of states are of both spins, and are converged to about 5%, except beside narrow peaks and in dips. Those at the Fermi level are averaged over about 0.1 eV, so beside a steep edge they take in its tail.", "The rest of the states lies in shells that aren't named, such as most elements' outer s, or in no orbital, as between the atoms. Most metals' empty p shells aren't projected on, so their neighbours' counts and shares take in part of that weight.", "The d shell of Yb is wide enough to take in part of the neighbours' states, so its weight in the filled states and at the Fermi level can be too high.", "These states are calculated without spin–orbit coupling, which would split Tl 6p and Yb 4f.", "The remaining notes are on the crystal's structure and ground state.", "r²SCAN binds trivalent Yb too weakly, by about 0.6 eV for each Yb atom beyond its usual error, and divalent YbCl₂ by 0.4, in our tests against measurement. It also puts Yb's filled 4f levels too high, which narrows the gap of a compound of divalent Yb or closes it."], "caution": "The crystal's structure or ground state is in some doubt; see the notes after the results.", "values": {"filled_shells": {"Yb 5d": {"electrons_per_atom": 2.5, "centre_eV": -3.4, "lower_mark_eV": -7.9, "upper_mark_eV": -0.9}, "Yb 4f": {"electrons_per_atom": 13.6, "centre_eV": -0.33, "lower_mark_eV": -0.6, "upper_mark_eV": -0.2}, "Ni 3d": {"electrons_per_atom": 8.9, "centre_eV": -1.72, "lower_mark_eV": -3.2, "upper_mark_eV": -0.6}, "Tl 6s": {"electrons_per_atom": 1.2, "centre_eV": -7.55, "lower_mark_eV": -9.0, "upper_mark_eV": -2.6}, "Tl 6p": {"electrons_per_atom": 2.2, "centre_eV": -3.54, "lower_mark_eV": -5.7, "upper_mark_eV": -1.5}}, "states_at_the_fermi_level_per_eV_per_atom": 0.81, "mean_states_per_eV_per_atom_in_ranges_from_the_fermi_level": {"−1.5 to 0 eV": 3.39, "−0.3 to 0 eV": 3.83, "0 to 0.3 eV": 0.67, "0 to 1.5 eV": 0.55}, "shares_at_the_fermi_level_percent": {"Ni 3d": 54, "Yb 4f": 32, "Tl 6p": 4, "Yb 5d": 3, "Tl 6s": 1, "the rest": 6}, "states_at_the_fermi_level_per_eV_per_atom_of_its_element": {"Yb 5d": 0.14, "Yb 4f": 1.55, "Ni 3d": 0.65, "Tl 6s": 0.047, "Tl 6p": 0.18}}, "structure": {"cell": {"a": 6.99}, "sites": [["Yb", "4a", 0, 0, 0], ["Ni", "16e", 0.6243, 0.6243, 0.6243], ["Tl", "4c", 0.25, 0.25, 0.25]], "relaxed_in": "r²SCAN", "starting_structure": "a calculated one from the Alexandria database"}, "ground_state": {"method": "r²SCAN", "program": "our DFT code", "energy_above_hull_meV_per_atom": 24, "magnetic_order": "ferromagnetic", "kind_of_order_is_decided_in_this_method": false}, "notes_on_the_results": {"notes": ["Within 1.5 eV of the Fermi level the density of states, per eV and atom and averaged over about 0.1 eV, is highest (8.44) at −0.30 eV. It stays above half of that from −0.47 to −0.18 eV. Within 1.5 eV of the Fermi level it is lowest (0.11) at the upper end of that range.", "The remaining notes are on the crystal's structure and ground state.", "The magnetic order is undecided, since the lowest states are too close to rank with confidence. DFT often gives a metal weak moments that the real one lacks, so this one's may not be real.", "Spin–orbit coupling takes the ground state's density of states at the Fermi level from 0.81 to 1.37 per eV per atom. So large a change may come from a sharp peak, and is then unreliable."]}, "run_times": {"this_property": ["Our DFT code, r²SCAN single point with density of states (6 atoms, 9×9×9 k-mesh, 16×16×16 k-mesh for the density of states, spin-polarised): 2.2 min on 4 vCPUs (Intel Xeon)."]}}